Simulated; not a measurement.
{"material": "amorphous SiO₂/largely crystalline HfO₂ with an oxide layer of 75% Pr and 25% P", "family": "dipole layers between amorphous silica and largely crystalline hafnia", "design": {"dopant": "Pr", "codopant": "P", "share": 25}, "added_cations_1e14_per_cm2": {"P": 1.81, "Pr": 5.44}, "method": "Learned potentials made this structure. NEP89 quenched the two films, and PET-MAD relaxed them, and then, with every mass set to 25 u, melted the middle of the stack at 5000 K, held it at 3200 K for 4.5 ps, cooled it to 1400 K in 9 ps and then to 100 K, and relaxed it. r²SCAN in our DFT code at 500 eV (PAW, Γ point, dipole correction) then relaxed it for up to 12 steps, towards 0.12 eV/Å. Atoms tagged 0 stayed where the potentials put them, and those tagged 2 moved as one body. The undoped stacks' and crystalline oxides' values were calculated beforehand in our DFT code, with the same PAW files. A threshold shift is the vacuum step of a blank, which is the same stack with a layer of HfO₂, less this stack's. The learned potential is poor for open 4f shells, so it melted La in place of Pr, and only the DFT relaxation tells the two apart. There Pr is trivalent, with its 4f electrons held in the core, so their levels are left out of the gap. In trials with P alone, no chain of bonds joined the silica to the hafnia in 3 of 16 cells. The shift of such a cell is that of two separate faces with the oxide between them, and not of a bonded gate stack.", "check_against_measurements": "This method missed its check: for six elements, differences between mean shifts were 0.32 V off, where 0.25 was allowed and predicting no change gives 0.44. That supports a large change's direction, and not its size. The other quantities are unchecked. No measured shift was compared for P. No measured shift was compared for Pr.", "limits": "There is no silicon channel, gate metal or fixed charge, and the layer was put at the interface by hand. The potentials have no explicit long-range electrostatics. PET-MAD's energies favour large dipoles more than r²SCAN's do, so it probably exaggerates differences between layers. The slab's free faces can set its gap. The melt's height is fixed by an assumed volume for each oxide, which the added thickness mostly repeats.", "note": "This is one small glass. Its step scatters from glass to glass by 0.6 to 1.2 V, depending on the layer, so only the mean of many is a prediction. A state's shares are as our DFT code divides it among the atoms, and another division would give other shares.", "caution": "Some of these results are doubtful; see the notes after them.", "zero_of_the_shifts": "The blank only adds HfO₂ to HfO₂, which should shift nothing, yet its vacuum step lies 0.26 ± 0.05 V from that of the stack with no layer, for an unknown cause. So the zero of these shifts is unsure by about that much, and those from the blank were mostly more negative than the measured ones.", "threshold_shift_of_all_cells_V": {"mean": -0.484, "standard_error": 0.085, "cells": 127, "mean_from_the_stack_with_no_layer": -0.223}, "r2SCAN": {"vacuum_step_hafnia_less_silica_eV": -1.918, "slab_gap_eV": 3.145, "highest_filled_state_shares": {"Si": 0.03, "O": 0.94, "Hf": 0.0, "Pr": 0.02, "P": 0.0}, "lowest_empty_state_shares": {"Si": 0.0, "O": 0.42, "Hf": 0.58, "Pr": 0.0, "P": 0.0}, "threshold_shift_V": 0.439, "largest_force_left_eV_per_angstrom": 0.074, "dopants": {"P": {"effective_coordination_number": 3.91, "oxygen_bond_angstrom": 1.537, "share_of_its_oxygens_on_Si": 0.12, "share_of_its_oxygens_on_Hf": 0.5}, "Pr": {"effective_coordination_number": 5.93, "oxygen_bond_angstrom": 2.429, "share_of_its_oxygens_on_Si": 0.39, "share_of_its_oxygens_on_Hf": 0.58}}, "Si_O_Si_bridges": 43, "oxygens_on_one_Si": 10, "O_O_bonds": 0}, "structure_from_the_learned_potentials": {"cell_angstrom": [10.5, 10.5, 30.0], "elements": "Si O Si O O O O O O Si O O Si O O O Si O O O Si O O O Si O O O O O Si O Si Si Si Si Si Si O O O O O Si Si O O O Si O O Si O Si Si O O Si O Si O O O O Si O O O O O Si O O Hf O O O O O O O O Hf Hf O Hf O O Hf O O O O O O O O O Hf Hf Hf Hf Hf Hf Hf O Hf O O O O O Hf Hf Hf Hf O O O Hf O O O Hf O O O Hf O O O O O Hf Hf O O O O Hf O Hf O O O Pr Pr Pr O O Pr P O O O O O O P O O O O Pr O Pr", "tags": "0010100110000100011111110000010100001110001101101101011001100100011011102112212211121121212121122212121112211112112122112222112222121221121212211111111111111111111111", "positions_angstrom": [[4.132, 8.754, 6.075], [2.688, 8.373, 5.373], [7.346, 0.068, 12.886], [7.721, 10.191, 6.436], [8.078, 10.321, 14.298], [3.812, 10.216, 6.683], [1.936, 1.716, 6.193], [3.799, 3.197, 10.255], [0.201, 6.891, 15.33], [5.612, 3.394, 6.787], [0.353, 2.418, 8.283], [10.269, 0.332, 6.789], [8.254, 7.881, 8.61], [9.127, 2.886, 10.452], [8.756, 3.938, 8.045], [3.432, 5.638, 8.493], [9.342, 2.672, 8.877], [1.876, 1.374, 10.852], [9.735, 4.607, 14.547], [6.458, 3.113, 10.744], [1.803, 6.807, 11.912], [5.243, 5.364, 10.404], [5.722, 10.389, 13.007], [1.516, 6.453, 10.311], [0.407, 1.832, 6.745], [3.043, 1.366, 8.463], [9.001, 9.326, 8.593], [4.945, 4.82, 6.364], [0.233, 7.231, 5.694], [3.025, 0.335, 12.979], [9.237, 6.753, 6.133], [3.782, 7.638, 9.927], [8.638, 3.799, 6.418], [2.546, 6.866, 9.118], [3.883, 5.871, 6.938], [1.753, 7.31, 6.22], [0.566, 5.538, 14.516], [8.223, 4.388, 14.04], [4.426, 0.795, 10.824], [9.83, 2.774, 5.918], [2.514, 5.866, 6.043], [5.71, 3.415, 8.391], [7.747, 1.529, 12.307], [1.592, 1.055, 12.479], [7.04, 8.724, 6.217], [3.699, 10.142, 18.27], [1.749, 4.757, 15.241], [8.46, 1.379, 8.399], [5.282, 3.818, 9.911], [0.312, 0.202, 12.826], [4.424, 7.41, 6.963], [7.542, 7.83, 11.615], [5.634, 8.903, 5.413], [4.656, 6.761, 11.014], [7.862, 2.893, 11.479], [9.16, 6.843, 7.756], [8.917, 5.226, 5.705], [3.248, 1.641, 10.049], [7.966, 7.39, 10.094], [3.354, 1.25, 6.894], [6.888, 8.104, 7.739], [7.792, 9.458, 11.775], [7.098, 3.296, 6.122], [4.581, 2.198, 6.383], [8.854, 0.055, 7.549], [1.339, 8.204, 12.398], [4.838, 2.268, 13.107], [1.863, 7.658, 7.84], [5.907, 7.524, 11.684], [3.434, 6.369, 12.1], [4.49, 0.777, 12.468], [8.114, 7.74, 5.47], [9.22, 1.5, 24.573], [5.515, 2.725, 14.98], [9.832, 2.494, 16.858], [6.411, 1.497, 24.623], [9.22, 5.002, 24.57], [8.136, 8.594, 20.963], [1.481, 3.248, 22.811], [3.976, 8.498, 24.574], [6.617, 6.797, 19.485], [5.958, 1.202, 16.141], [1.677, 6.64, 20.001], [0.015, 10.246, 24.199], [7.62, 1.46, 21.045], [7.052, 3.231, 20.302], [3.971, 1.504, 24.569], [5.285, 8.906, 20.431], [7.848, 1.499, 23.1], [1.363, 6.173, 18.148], [4.012, 6.748, 22.614], [5.266, 1.022, 20.074], [9.226, 8.5, 24.573], [1.55, 10.315, 19.345], [7.772, 5.048, 21.043], [3.968, 5.002, 24.574], [6.41, 4.998, 24.624], [4.005, 3.255, 22.614], [5.234, 1.361, 18.003], [5.265, 6.749, 24.2], [6.946, 10.175, 20.159], [2.599, 5.0, 23.098], [10.446, 3.371, 20.652], [8.79, 6.704, 20.172], [5.081, 6.317, 20.678], [6.731, 3.249, 22.81], [0.018, 6.749, 24.195], [2.807, 5.12, 21.006], [5.489, 6.921, 15.766], [2.862, 1.462, 21.05], [6.471, 10.06, 18.184], [9.257, 3.248, 22.616], [3.4, 3.237, 20.284], [10.173, 10.072, 20.514], [7.848, 4.999, 23.099], [3.63, 10.125, 20.514], [9.26, 10.247, 22.616], [1.161, 4.999, 24.621], [9.016, 6.443, 18.147], [0.057, 7.52, 17.303], [1.16, 1.498, 24.627], [6.417, 8.5, 24.625], [6.734, 10.248, 22.807], [5.26, 3.249, 24.197], [8.909, 3.456, 19.45], [5.985, 4.513, 16.43], [6.736, 6.75, 22.813], [5.268, 10.247, 24.198], [1.484, 10.249, 22.811], [4.01, 10.246, 22.616], [0.016, 5.511, 20.588], [9.26, 6.75, 22.613], [6.732, 2.644, 18.4], [2.603, 8.5, 23.1], [2.597, 1.499, 23.1], [2.537, 8.46, 20.999], [1.534, 3.389, 19.47], [1.487, 6.751, 22.805], [3.842, 6.802, 19.285], [0.011, 3.248, 24.2], [1.789, 0.7, 16.948], [7.852, 8.499, 23.101], [1.167, 8.497, 24.622], [8.838, 10.433, 19.196], [8.085, 4.17, 12.468], [5.287, 7.986, 17.894], [1.777, 3.109, 16.966], [8.509, 0.495, 16.631], [1.851, 8.7, 17.422], [3.685, 2.927, 15.553], [9.98, 8.813, 13.695], [5.971, 5.574, 15.301], [9.69, 9.119, 16.472], [0.063, 1.427, 20.942], [7.474, 5.7, 14.793], [5.257, 4.303, 20.361], [5.239, 4.881, 14.142], [3.793, 2.685, 18.4], [2.119, 10.112, 17.913], [8.502, 7.219, 12.717], [1.542, 2.507, 13.179], [0.021, 8.017, 19.754], [7.618, 3.134, 14.862], [8.436, 4.131, 17.203], [1.084, 5.686, 12.939], [3.047, 4.032, 13.329]]}, "structure_after_r2SCAN": {"cell_angstrom": [10.5, 10.5, 30.0], "elements": "Si O Si O O O O O O Si O O Si O O O Si O O O Si O O O Si O O O O O Si O Si Si Si Si Si Si O O O O O Si Si O O O Si O O Si O Si Si O O Si O Si O O O O Si O O O O O Si O O Hf O O O O O O O O Hf Hf O Hf O O Hf O O O O O O O O O Hf Hf Hf Hf Hf Hf Hf O Hf O O O O O Hf Hf Hf Hf O O O Hf O O O Hf O O O Hf O O O O O Hf Hf O O O O Hf O Hf O O O Pr Pr Pr O O Pr P O O O O O O P O O O O Pr O Pr", "tags": "0010100110000100011111110000010100001110001101101101011001100100011011102112212211121121212121122212121112211112112122112222112222121221121212211111111111111111111111", "positions_angstrom": [[4.132, 8.754, 6.075], [2.688, 8.373, 5.373], [7.388, -0.014, 12.749], [7.721, 10.191, 6.436], [8.135, 10.176, 14.131], [3.812, 10.216, 6.683], [1.936, 1.716, 6.193], [3.876, 3.197, 10.277], [0.296, 6.76, 15.081], [5.612, 3.394, 6.787], [0.353, 2.418, 8.283], [10.269, 0.332, 6.789], [8.254, 7.881, 8.61], [9.207, 2.832, 10.454], [8.756, 3.938, 8.045], [3.432, 5.638, 8.493], [9.342, 2.672, 8.877], [1.982, 1.608, 11.03], [9.839, 4.455, 14.486], [6.529, 3.097, 10.7], [1.842, 6.668, 11.866], [5.325, 5.371, 10.338], [5.766, 10.319, 12.911], [1.504, 6.418, 10.27], [0.407, 1.832, 6.745], [3.043, 1.366, 8.463], [9.001, 9.326, 8.593], [4.945, 4.82, 6.364], [0.233, 7.231, 5.694], [3.084, 0.153, 12.89], [9.237, 6.753, 6.133], [3.783, 7.623, 9.938], [8.638, 3.799, 6.418], [2.546, 6.866, 9.118], [3.883, 5.871, 6.938], [1.753, 7.31, 6.22], [0.676, 5.381, 14.35], [8.333, 4.305, 13.933], [4.411, 0.678, 10.686], [9.83, 2.774, 5.918], [2.514, 5.866, 6.043], [5.71, 3.415, 8.391], [7.76, 1.493, 12.268], [1.651, 0.972, 12.583], [7.04, 8.724, 6.217], [3.722, 9.89, 17.903], [1.895, 4.652, 15.057], [8.46, 1.379, 8.399], [5.346, 3.819, 9.901], [0.345, 0.11, 12.685], [4.424, 7.41, 6.963], [7.546, 7.803, 11.56], [5.634, 8.903, 5.413], [4.684, 6.723, 10.983], [7.919, 2.847, 11.434], [9.16, 6.843, 7.756], [8.917, 5.226, 5.705], [3.27, 1.665, 10.045], [7.96, 7.311, 10.061], [3.354, 1.25, 6.894], [6.888, 8.104, 7.739], [7.771, 9.437, 11.576], [7.098, 3.296, 6.122], [4.581, 2.198, 6.383], [8.854, 0.055, 7.549], [1.434, 8.026, 12.479], [4.832, 2.165, 12.856], [1.863, 7.658, 7.84], [5.913, 7.495, 11.678], [3.47, 6.218, 12.025], [4.511, 0.634, 12.322], [8.114, 7.74, 5.47], [9.162, 1.238, 24.174], [5.623, 2.576, 14.68], [9.846, 2.225, 16.606], [6.353, 1.236, 24.224], [9.163, 4.74, 24.172], [8.06, 8.289, 20.587], [1.423, 2.987, 22.413], [3.918, 8.236, 24.175], [6.63, 6.612, 18.95], [6.045, 1.015, 15.796], [1.714, 6.392, 19.691], [-0.043, 9.985, 23.801], [7.587, 1.189, 20.665], [6.98, 2.948, 19.942], [3.913, 1.243, 24.17], [5.268, 8.655, 20.079], [7.79, 1.237, 22.701], [1.389, 5.954, 17.865], [3.954, 6.486, 22.216], [5.271, 0.775, 19.687], [9.168, 8.238, 24.175], [1.502, 10.114, 18.857], [7.54, 4.894, 20.638], [3.91, 4.74, 24.176], [6.352, 4.736, 24.226], [3.948, 2.994, 22.215], [5.232, 1.103, 17.608], [5.207, 6.487, 23.801], [6.936, 9.896, 19.772], [2.541, 4.738, 22.699], [10.484, 3.147, 20.242], [8.806, 6.463, 19.771], [5.332, 6.045, 20.301], [6.673, 2.987, 22.412], [-0.04, 6.487, 23.797], [2.573, 4.73, 20.631], [5.495, 6.794, 15.457], [2.835, 1.212, 20.645], [6.446, 9.782, 17.808], [9.199, 2.986, 22.218], [3.32, 2.974, 19.817], [10.23, 9.866, 20.128], [7.79, 4.737, 22.701], [3.637, 9.889, 20.127], [9.202, 9.986, 22.217], [1.103, 4.738, 24.222], [9.059, 6.147, 17.774], [0.089, 7.317, 17.048], [1.102, 1.236, 24.228], [6.359, 8.238, 24.227], [6.676, 9.986, 22.409], [5.202, 2.987, 23.799], [8.843, 3.263, 19.197], [6.027, 4.426, 16.232], [6.678, 6.488, 22.414], [5.21, 9.985, 23.799], [1.426, 9.988, 22.413], [3.952, 9.984, 22.218], [-0.047, 5.27, 20.235], [9.202, 6.488, 22.215], [6.741, 2.382, 18.035], [2.545, 8.238, 22.701], [2.539, 1.238, 22.702], [2.458, 8.276, 20.6], [1.455, 3.078, 18.944], [1.429, 6.489, 22.407], [3.877, 6.486, 19.094], [-0.047, 2.986, 23.801], [1.898, 0.332, 16.416], [7.794, 8.237, 22.702], [1.109, 8.236, 24.224], [8.839, 10.18, 18.867], [8.186, 4.151, 12.367], [5.109, 7.757, 17.546], [1.738, 2.702, 16.424], [8.502, 0.323, 16.408], [1.99, 8.373, 17.085], [3.848, 2.816, 15.292], [10.054, 8.712, 13.661], [6.031, 5.444, 15.076], [9.805, 8.958, 16.233], [0.067, 1.199, 20.605], [7.564, 5.596, 14.67], [5.175, 4.023, 19.943], [5.364, 4.729, 13.886], [3.732, 2.344, 17.978], [2.16, 9.828, 17.482], [8.511, 7.237, 12.677], [1.633, 2.242, 13.592], [-0.006, 7.777, 19.36], [7.709, 3.037, 14.712], [8.424, 3.927, 16.957], [1.119, 5.447, 12.753], [3.119, 3.873, 13.135]]}, "notes_on_the_results": {"known_limit": "Where our DFT code holds a lanthanide's 4f shell in the core, it uses pslibrary's PAW files with an added f projector. That projector was set by agreement with VASP, so a repeat in VASP isn't wholly independent. "}, "run_times": ["melt and quench of 2 cells with the learned potential PET-MAD, 64 runs (166 atoms): 2,110 to 5,185 s each on 4 vCPUs (AMD EPYC, Intel Xeon).", "r²SCAN relaxation in our DFT code, 127 runs (166 atoms): 153 to 1,042 s each on 16 vCPUs (AMD EPYC, Intel Xeon).", "HSE06 single point in our DFT code, 4 runs (166 atoms): 473 to 722 s each on 16 vCPUs (AMD EPYC)."]}